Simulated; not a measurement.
{"formula": "MgZn3S4", "space_group": "I-42m", "property": "self-trapping of a carrier as a small polaron", "of": {"carrier": "electron"}, "method": {"name": "r²SCAN supercell at one k-point, searched from several distortions in PBEsol, with the carrier's self-interaction avoided by taking its energy from an orbital of the distorted, neutral cell and its forces from a run with a twentieth of it, and corrected for the cell's size", "program": "VASP 6.6.1, with our DFT code for the permittivities, and pydefect 0.10.1 for the correction", "known_error": "In 34 cases in oxides and halides, of which only three were free holes, it agreed with measurement on whether a carrier traps itself."}, "notes": ["A starting distortion around a single atom was calculated for Zn, and for no other element.", "The remaining notes are on the crystal's structure and ground state.", "The gap in r²SCAN is typically 20 to 30% too narrow, by our tests."], "structure": {"cell": {"a": 5.459, "c": 10.907}, "sites": [["Mg", "2a", 0, 0, 0], ["Zn", "2b", 0, 0, 0.5], ["Zn", "4d", 0, 0.5, 0.25], ["S", "8i", 0.2423, 0.2423, 0.3718]], "relaxed_in": "r²SCAN", "starting_structure": "a calculated one from the Alexandria database"}, "values": {"trapping_energy_eV": 0.0}, "ground_state": {"method": "r²SCAN", "program": "our DFT code", "energy_above_hull_meV_per_atom": 17, "magnetic_order": "none"}, "notes_on_the_results": {"notes": ["The supercell has 48 atoms, and its images lie 10.2 Å apart. In that cell, at one mean-value k-point, away from Γ, VASP relaxed three starting distortions with PBEsol, in which none bound the electron, and then the likeliest of them with r²SCAN. In r²SCAN, at that k-point, the undistorted cell's lowest empty orbital is 53% on S and 45% on Zn, counting only what lies within spheres about the atoms, which would miss much of it if it is s-like.", "No self-trapped electron was found. Held on a single Zn (one with 4 S neighbours), it costs 1.12 eV more than a free electron at the conduction-band bottom, and is on the verge of spreading out. So the trapping energy is given as 0. A large polaron, wider than the cell, isn't ruled out."]}, "run_times": {"this_property": ["Our DFT code, r²SCAN single point (8 atoms, 75 k-points): 7 s on 4 vCPUs (AMD EPYC).", "Our DFT code, r²SCAN DFPT Γ-point phonons, permittivity and Born charges with their ground state (8 atoms, 5×5×5 k-mesh, further k-points of its own for the field's response): 21 s on 16 vCPUs (AMD EPYC).", "pydefect, finite-size charge corrections: 2 s on 4 vCPUs (Intel Xeon)."]}}